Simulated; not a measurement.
{"formula": "TlCeCuS3", "space_group": "Cmcm", "property": "electric field gradients and quadrupole couplings", "method": {"name": "r²SCAN", "program": "dft", "known_error": "In our tests on 74 crystals, 83 quadrupole couplings of various elements lay typically 10% from the measured ones, and within 25% four times in five, though small ones can be far off."}, "notes": ["The gradients are for atoms at rest. Vzz is the tensor's principal value of largest size. A coupling is the size of eQVzz/h, for the isotope's tabulated quadrupole moment Q (Stone, IAEA, INDC(NDS)-0833, 2021). A site's number counts its element's sites in the structure's order.", "Spin–orbit coupling is left out, which can move the gradients at and beside Tl and Ce. In our tests it moved some heavy elements' by next to nothing, and Bi's in Bi₂Se₃ by over half.", "We haven't compared a gradient at Tl with measurement, so the known error doesn't cover it.", "The remaining notes are on the crystal's structure and ground state.", "r²SCAN leaves the 4f electron of trivalent Ce at the Fermi level, which can make an insulator a metal. A partly filled 4f shell has several states in r²SCAN, and a calculation can end in one that is up to 0.1 eV per atom above the lowest.", "r²SCAN puts Cu's and Ag's filled d levels too high, so such a compound's gap is typically 0.6 to 1.1 eV too narrow, and can close.", "With spin–orbit coupling a gap in r²SCAN is usually too narrow, so it needn't be nearer the real one than the gap without."], "caution": "Some of these results are doubtful; see the notes after them.", "structure": {"cell": {"a": 4.007, "b": 13.934, "c": 10.449}, "sites": [["Tl", "4c", 0, 0.2552, 0.25], ["Ce", "4a", 0, 0, 0], ["Cu", "4c", 0, 0.5343, 0.25], ["S", "4c", 0, 0.9405, 0.25], ["S", "8f", 0, 0.3762, 0.5662]], "relaxed_in": "r²SCAN", "starting_structure": "a calculated one from the Alexandria database"}, "values": {"sites": {"Tl": {"Vzz_1e21_V_per_m2": 3.68, "asymmetry": 0.56}, "Ce": {"Vzz_1e21_V_per_m2": null}, "Cu": {"Vzz_1e21_V_per_m2": -0.68, "asymmetry": 0.4, "Vzz_axis": "along c", "isotope": "63Cu", "quadrupole_coupling_size_MHz": 3.61, "highest_NQR_line_MHz": 1.85}, "S1": {"Vzz_1e21_V_per_m2": 4.86, "asymmetry": 0.97, "isotope": "33S", "quadrupole_coupling_size_MHz": 8.16, "highest_NQR_line_MHz": 4.68}, "S2": {"Vzz_1e21_V_per_m2": 4.08, "asymmetry": 0.36, "isotope": "33S", "quadrupole_coupling_size_MHz": 6.84, "highest_NQR_line_MHz": 3.5}}}, "ground_state": {"method": "r²SCAN", "program": "dft", "energy_above_hull_meV_per_atom": 0, "magnetic_order": "none"}, "notes_on_the_results": {"notes": ["In 10²¹ V/m², Vzz comes out as +6.32 (asymmetry 0.61) at Ce. That isn't given as a value, since the f shell may be partly filled, and this calculation can't be relied on for which of its orbitals are filled.", "By Löwdin's projections, Cu's d orbitals hold 9.70 electrons, and dxy + dx²−y² − (dxz + dyz)/2 − dz² is +0.05, with z along the axis of Vzz. These counts move charge from anions to cations, so they compare only between sites with like neighbours, and to about 0.03 electron. A positive imbalance makes Vzz more positive, but uneven p orbitals, which aren't counted, often outweigh it.", "Where the asymmetry is near 1, Vzz's sign and axis say little.", "The remaining notes are on the crystal's structure and ground state.", "Its Ce comes out tetravalent, with no moment, which is doubtful in a compound without N, O, F or Cl: in our tests Ce was trivalent in all 30 such compounds that had a gap and a measured structure, though most of their formulas ask for that. So the real crystal, if it exists, may have moments on Ce, and then a narrower gap or none, whatever the method's usual error."]}, "run_times": {"this_property": ["r²SCAN single point with electric field gradients (12 atoms, 144 k-points): 1.9 min on 4 vCPUs (Intel Xeon).", "r²SCAN single point (12 atoms, 144 k-points): 43 s on 4 vCPUs (AMD EPYC).", "Together these used 11 vCPU-minutes."]}}